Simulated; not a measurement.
{"step": "MoF* → Mo* + F*", "face": "Mo₅Si₃(110)", "about": "Part of a network of reactions for the thermal atomic layer deposition of Mo5Si3 on itself. The slab was cut from the crystal at rev-vdW-DF2's lattice (a = 9.661, c = 4.905 Å), and is 6.8 Å thick, with its lowest 39% of atoms held and Si outermost. In rev-vdW-DF2 it had the lowest surface energy of 18 endings of 3 low-index faces that aren't polar, each in its smallest cell, at chemical potentials midway between those of the film's equilibria with its two neighbouring solids. In rev-vdW-DF2's tests of this slab with Cl, CO and an adatom, a finer k-mesh than the energies' moved an energy of adsorption by up to 0.01 eV (0.7%), a wider cell (where the site was the same) by 0.010 eV (0.5%), and more held layers by 0.11 eV (5.8%), where the percentages are of those energies' mean size.", "method": "Plane-wave PAW DFT in our DFT code. rev-vdW-DF2 made the structures and vibrations, from starts that learned potentials proposed, and r²SCAN+rVV10, optB88-vdW and RPBE are single points on those structures. optB88-vdW is close kin to rev-vdW-DF2, so their agreement shows little, and RPBE has no dispersion, so it binds large fragments too weakly. A star marks what is adsorbed. Each fragment is alone in its cell on a clean face, where a film that grows is crowded and rough. Energies are electronic, with no zero-point energy unless they say so. The slab is Mo30Si24, with its lowest 21 atoms held, in a cell of 1.01 nm² by 22.5 Å, with a dipole correction. Its k-mesh is 2×2 shifted for structures and 3×3 for energies, which are extrapolated from a Gaussian smearing of 0.2 eV. Each energy had a search for lower electronic states. rev-vdW-DF2's also tested for a magnet, and the other methods have spin only where it found one. Wavenumbers are with the slab held still, so by the reduced mass the stretch of a bond to one of its atoms is too low, by up to about half where that atom is much the lighter. Reactants and products are each at their lowest found, and apart, from runs that aren't among those timed here. Atoms count as bonded within 1.22 times the sum of their covalent radii plus 0.1 Å, and hollows of different stacking aren't told apart.", "search": "The learned potential PET-MAD began 18 scans and 40 guesses with the bonds half made, and refined the lowest, which it also tried at 24 other places. Another learned potential climbed from 32 copies of the lowest tops. DFT tried 3 of the lowest paths, and a lower one may exist. Moves between sites and conformers are taken to be faster than the step. One calculator jumped between all these structures, which is the likely cause of any warning on its trajectory's energy.", "known_errors": ["Against 15 barriers of small molecules on Ru, Rh, Ir and NiAl, derived from measurements (three are those of functionals that match molecular beams, one of them RPBE), the mean absolute error was 0.41 eV (46% of the mean size) in rev-vdW-DF2, 0.50 (55%) in r²SCAN+rVV10, 0.35 (39%) in optB88-vdW and 0.16 (18%) in RPBE. On average rev-vdW-DF2 put the 7 from the gas 0.56 eV (77%) too low, the 5 splittings on the surface 0.29 eV (31%) too low and the 3 recombinations 0.28 eV (22%) too high. In rev-vdW-DF2, 29 differences between them of over 0.2 eV (0.87 on average) were 58% off, and 86% had the right sign. So rev-vdW-DF2 missed our pass mark (0.2 eV and 25%, with differences under 50% off and 85% right in sign). RPBE met it. Trends between faces are barely tested. No measured case had a halogen, a precursor or a large ligand, or was on Mo or a silicide.", "In all 26 whole reactions that were checked against tabulated enthalpies (of metal halides, carbonyls and RuO₄), all four methods put the way from the gaseous precursor to the film too far uphill, by a mean 1.6 to 1.9 eV a molecule (47% to 57% of the mean size). Their spread doesn't show this error, and how it's shared among the steps is unknown.", "A random 162 steps were searched again on PET-MAD alone, about three times as hard and from another seed. In rev-vdW-DF2 its top was over 0.1 eV lower (about 14% of a typical barrier) in 24, and that much higher in 11. Only 10 of the lower ones were converged saddles that lead to the products, and those were at most 0.5 eV lower.", "As a test of the program alone, VASP made r²SCAN+rVV10 single points on the same structures for 1099 steps of smaller fragments without spin. Its barriers differed from our DFT code's by a mean 0.004 eV (0.6% of their mean size), and by at most 0.03."], "outcome": "The top is a saddle that was converged on DFT's forces, with a negative curvature along its mode. DFT relaxations from its two sides gave the structures before and after it. Those could stop at 0.05 eV/Å, so either may be a shelf and no true minimum.", "top_above_the_reactants_eV": {"rev-vdW-DF2": 1.42, "r²SCAN+rVV10": 1.46, "optB88-vdW": 1.41, "RPBE": 1.64, "range": "0.23 eV, 16% of their mean size (0.05 eV without RPBE)"}, "reaction_energy_eV": {"rev-vdW-DF2": 0.84, "r²SCAN+rVV10": 0.84, "optB88-vdW": 0.85, "RPBE": 0.9, "range": "0.06 eV, 7% of their mean size (0.01 eV without RPBE)", "signs": "agree"}, "rates": {"about": "By transition-state theory, at kT/h over the highest in free energy of the top and the two sides, with no tunnelling, diffusion or count of equivalent paths. Where two fragments meet, a constant is per site, and is to be multiplied by both coverages. The adsorbate's atoms vibrate harmonically on a rigid slab, with imaginary modes and those under 50 cm⁻¹ raised to that, which understates the entropy of what is loosely bound.", "°C": [200, 300, 400], "forward": {"rev-vdW-DF2_zero_point_change_to_the_top_eV": -0.02, "rev-vdW-DF2_prefactor_over_the_top_at_300_°C_per_s": "1.8e+12", "log10_rate_constant_per_s": {"rev-vdW-DF2": [-2.7, -0.1, 1.8], "r²SCAN+rVV10": [-3.2, -0.4, 1.5], "optB88-vdW": [-2.6, 0.0, 1.8], "RPBE": [-5.0, -2.0, 0.1], "range": [2.4, 2.0, 1.7], "range_without_RPBE": [0.6, 0.4, 0.3]}}, "backward": {"rev-vdW-DF2_zero_point_change_to_the_top_eV": -0.02, "rev-vdW-DF2_prefactor_over_the_top_at_300_°C_per_s": "3.2e+12", "log10_rate_constant_per_s": {"rev-vdW-DF2": [6.6, 7.6, 8.4], "r²SCAN+rVV10": [6.1, 7.2, 8.0], "optB88-vdW": [6.7, 7.7, 8.4], "RPBE": [4.8, 6.2, 7.2], "range": [1.9, 1.5, 1.2], "range_without_RPBE": [0.6, 0.5, 0.4]}}}, "in_rev-vdW-DF2": {"apart": {"MoF*": "Mo to 3 Mo and 3 Si", "Mo*": "Mo to 3 Mo and 3 Si", "F*": "F to 1 Si"}, "along_the_path": {"before": {"eV_against_the_top_on_the_structures_mesh": -0.69, "parting_Mo1–F2_Å": 2.06, "bonded": "Mo to 3 Mo and 3 Si; F to 1 Mo"}, "top": {"eV_against_the_top_on_the_structures_mesh": 0.0, "parting_Mo1–F2_Å": 4.12, "bonded": "Mo to 3 Mo and 3 Si; F to 2 Mo and 1 Si"}, "after": {"eV_against_the_top_on_the_structures_mesh": -0.11, "parting_Mo1–F2_Å": 5.07, "bonded": "Mo to 3 Mo and 3 Si; F to 1 Si"}}, "at_the_top": {"bonds_to_the_slab_Å": {"Mo1–Si(s)": [2.38, 2.38, 2.46], "Mo1–Mo(s)": [2.74, 2.88, 3.13], "F2–Si(s)": [2.02], "F2–Mo(s)": [2.29, 2.29]}, "bader_charge_e": -0.77, "bader_charges_e": {"Mo1": 0.03, "F2": -0.8}, "work_function_eV": {"clean": 4.92, "with_it": 4.51}, "d_band_centre_of_the_bonded_atoms_when_clean_eV": -0.34, "largest_move_of_a_slab_atom_Å": 0.21, "wavenumbers_cm-1": "100i 104 183 204 226 310", "structure_Å": "Mo1 0.00 0.00 0.70; F2 -3.85 1.43 0.38; Mo(s) 0.45 0.81 -2.03; Si(s) -1.31 -1.02 -1.01; Mo(s) -2.04 1.67 -1.00; Mo(s) 1.46 -1.64 -0.94; Si(s) 2.16 0.80 0.07; Si(s) 0.26 2.38 0.14; Si(s) -4.95 2.49 -0.94; Mo(s) -3.95 -0.39 -1.01"}}, "run_times": ["a search for a fragment's poses with the learned potential PET-MAD (56 atoms): 116 s on 16 vCPUs (Intel Xeon).", "a search for a step's saddles with the learned potential PET-MAD (56 atoms): 658 s on 16 vCPUs (AMD EPYC).", "rev-vdW-DF2 search for a saddle and its ends in our DFT code, with the learned potential PET-MAD choosing the steps, 2 runs (56 atoms): 605 to 1,473 s each on 16 vCPUs (AMD EPYC, Intel Xeon).", "rev-vdW-DF2 relaxation of a slab in our DFT code (54 atoms): 20 s on 16 vCPUs (AMD EPYC).", "rev-vdW-DF2 single point on a slab in our DFT code, with a search for lower electronic states, 3 runs (54 to 56 atoms): 14 to 344 s each on 16 vCPUs (AMD EPYC, Intel Xeon).", "r²SCAN+rVV10 single point on a slab in our DFT code, with a search for lower electronic states, 2 runs (54 to 56 atoms): 74 to 105 s each on 16 vCPUs (AMD EPYC, Intel Xeon).", "optB88-vdW single point on a slab in our DFT code, with a search for lower electronic states, 2 runs (54 to 56 atoms): 19 to 45 s each on 16 vCPUs (AMD EPYC).", "RPBE single point on a slab in our DFT code, with a search for lower electronic states, 2 runs (54 to 56 atoms): 16 to 22 s each on 16 vCPUs (AMD EPYC).", "searches for saddles and their ends with a learned potential, and not DFT (56 atoms): 30 s on one shared H100.", "rev-vdW-DF2 force constants of an adsorbate by finite differences in our DFT code (56 atoms): 332 s on 16 vCPUs (Intel Xeon)."]}